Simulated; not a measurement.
{"formula": "Mo2O2(PO4)(P2O7)", "space_group": "P2_1/c", "property": "refractive index and optical absorption", "method": {"name": "r²SCAN+U by independent particles, moved to HSE06's gap, without excitons, local fields, phonons or spin–orbit coupling", "program": "dft", "known_error": "We have no test on magnets, and in our tests on 54 other crystals with direct gaps over 1.2 eV, it missed the refractive index measured below the gap by 3% on average."}, "notes": ["Those differ slightly, which adds to the error of any difference between the runs, and can by itself fail a check.", "In a magnet one shift for all transitions is crude, and those within an ion's own shell, which colour many such crystals, are missing.", "The onsets share the error of HSE06's gap. In our one test on a magnet of a 4d or 5d metal HSE06's gap was about 2 eV wider than the measured one, and in 44 magnetic insulators of 3d metals it missed by 0.7 eV on average.", "The remaining notes are on the crystal's structure and ground state.", "The gap in r²SCAN+U may be too narrow, but a U on Mo or W can also open a gap in a crystal that is really a metal.", "r²SCAN+U can choose the wrong magnetic order, or give one to a crystal that really has none.", "A U can give moments to a compound with one d electron that really has none, as it does the metal SrVO₃, and VO₂, whose ions really pair."], "caution": "Some of these results are doubtful; see the notes after them.", "values": {"refractive_index_at_long_wavelengths": 1.85, "electronic_permittivity": 3.41, "refractive_index_at_589_nm": 2.0, "refractive_index_at_589_nm_by_polarisation": {"along c": 1.94, "along b": 1.99, "perpendicular to the bc plane": 2.06}, "birefringence_at_long_wavelengths": 0.084, "birefringence_at_589_nm": 0.124, "abbe_number": null, "onset_of_direct_absorption_at_1_per_μm_eV": 1.07, "onset_above_band_gap_eV": 0.08, "onset_of_direct_absorption_at_10_per_μm_eV": 3.36, "direct_absorption_at_589_nm_per_μm": 0.043, "efficiency_of_an_ideal_solar_cell_0.5_μm_thick_by_direct_absorption_percent": 12.6}, "structure": {"cell": {"a": 9.765, "b": 18.918, "c": 6.349, "beta": 106.01}, "sites": [["Mo", "4e", 0.0674, 0.158, 0.3748], ["Mo", "4e", 0.384, 0.629, 0.8106], ["P", "4e", 0.0351, 0.6765, 0.6658], ["P", "4e", 0.2908, 0.5903, 0.267], ["P", "4e", 0.3096, 0.0349, 0.5112], ["O", "4e", 0.0512, 0.1559, 0.6747], ["O", "4e", 0.0584, 0.158, 0.0661], ["O", "4e", 0.0622, 0.7434, 0.1788], ["O", "4e", 0.1337, 0.6081, 0.217], ["O", "4e", 0.1565, 0.0677, 0.418], ["O", "4e", 0.1705, 0.6348, 0.7134], ["O", "4e", 0.2128, 0.208, 0.443], ["O", "4e", 0.2971, 0.5066, 0.2225], ["O", "4e", 0.3413, 0.5142, 0.8477], ["O", "4e", 0.3685, 0.6273, 0.1227], ["O", "4e", 0.3746, 0.5986, 0.5041], ["O", "4e", 0.4099, 0.0955, 0.5892], ["O", "4e", 0.4207, 0.7141, 0.8024]], "relaxed_in": "r²SCAN+U (U = 2.7 eV on Mo)", "starting_structure": "a calculated one from the Materials Project"}, "ground_state": {"method": "r²SCAN+U", "program": "dft", "energy_above_hull_meV_per_atom": 1, "magnetic_order": "ferromagnetic", "kind_of_order_is_decided_in_this_method": false}, "notes_on_the_results": {"notes": ["Every transition is moved up by 0.20 eV, which makes the least direct gap 1.06 eV, as in HSE06. The band gap in HSE06 is 0.99 eV, and without phonons nothing is absorbed between the two.", "The transition across r²SCAN+U's least direct gap, at Γ, is weak: its Kane energy 2|p|²/m is 0.04 eV, as a mean over polarisations. Several states lie at each end, and the Kane energy is summed over those at one end. The first transition at that point whose mean Kane energy is 1 eV or more lies 2.94 eV higher.", "Some polarisation reaches 1 per μm at 1.06 eV, but from 1.57 to 2.13 eV none does, and only at 2.23 eV do they all. The first polarisation lies nearly perpendicular to the bc plane and the last along b, 90° apart. In between, the strongest absorption falls back to 0.00 per μm, at 1.76 eV.", "Up to 8 eV, the mean ε₂, smoothed by 0.1 eV, has peaks of 0.49 at 2.3 eV, 3.0 at 5.4 eV and 1.7 at 7.6 eV.", "Light of 589 nm lies above the direct gap, so the index there is the real part of a complex one, which we haven't tested and which can change fast with the wavelength. The mean index doesn't rise from 656 nm to 486, where it is 1.91 and 1.90, so it has no Abbe number.", "Sunlight (AM1.5G) offers 48.9 mA/cm² above the band gap of 0.99 eV, of which a film 500 nm thick on a mirror, with no reflection at its front, absorbs 20.3 by direct transitions. With only the radiative loss of a perfect absorber with that gap, a film's efficiency would be 12.6%.", "A weaker band lies below the main absorption, and the onset at 1 per μm may be either's.", "HSE06 can hold up moments and open a false gap in a compound of a 4d or 5d metal that is really a metal, as many ruthenates and molybdates are.", "The remaining notes are on the crystal's structure and ground state.", "The crystal's relaxation began in space group P2_1 with 72 atoms in the primitive cell, and ended within 0.03 Å of the higher symmetry of space group P2_1/c.", "The magnetic order is undecided, since the lowest states are too close to rank with confidence."]}, "run_times": {"this_property": ["HSE06 single point with band energies (72 atoms, 6 k-points, bands at 1 k-point, spin-polarised): 3.5 min on 32 vCPUs (AMD EPYC).", "PBEsol+U single point, 2 runs (72 atoms, 6 k-points, spin-polarised): 49 to 76 s each on 4 vCPUs.", "PBEsol+U search for the lowest filling of the orbitals (72 atoms, 6 k-points, spin-polarised, light settings): 15 min on 4 vCPUs (Intel Xeon 6975P-C).", "HSE06 single point with band energies (72 atoms, 6 k-points, bands at 1 k-point, spin-polarised): 11 min on 32 vCPUs (AMD EPYC).", "r²SCAN+U single point with independent-particle optics (72 atoms, 48 k-points, 515 bands, k·p interpolation between the k-points, spin-polarised): 7.2 min on 16 vCPUs (AMD EPYC).", "r²SCAN+U single point with independent-particle optics (72 atoms, 48 k-points, 1 k-point for the optics, 133 empty bands, spin-polarised): 12 min on 16 vCPUs (AMD EPYC).", "Together these used 14 vCPU-hours."]}}